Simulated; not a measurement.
{"formula": "PtGa2Al", "space_group": "Cmcm", "property": "optical response and colour of a metal", "method": {"name": "r²SCAN", "program": "dft", "known_error": "In our tests on 21 metals, its reflectance near 633 nm missed the measured one by 4 percentage points in the median, but by 19 to 28 in copper, TiN and AuAl₂, and in an earlier test by 38 in VN."}, "notes": ["The spectrum is that of independent particles, without local fields or spin–orbit coupling. The free electrons' damping isn't calculated, but taken as 0.1 eV. The transitions between bands are smeared by 0.1 eV, and their lifetimes, which would smooth peaks and dips, are left out.", "A reflectance is a flat surface's at normal incidence, and the colour is that of its mirror reflection in daylight. They and ε are means over polarisations. The film is free-standing and has that mean ε, and the sunlight is AM1.5G. The sphere is far smaller than the wavelength, and a value for a range is a mean over photon energy.", "The lowest plasmon is taken as the first energy at which ε₁ rises through zero with an ε₂ under 2, or under 5 if that zero is sharp. The strongest peak of energy loss can lie far higher. Over 8 eV ε₁ often grazes zero, so the plasmon can be many eV wide, and another zero could have counted. Its energy hasn't been tested against measurement."], "structure": {"cell": {"a": 3.763, "b": 8.7, "c": 8.003}, "sites": [["Pt", "4c", 0, 0.2138, 0.25], ["Ga", "8f", 0, 0.362, 0.54], ["Al", "4c", 0, 0.9227, 0.25]], "relaxed_in": "r²SCAN", "starting_structure": "a calculated one from the Alexandria database"}, "values": {"unscreened_plasma_energy_of_free_electrons_eV": 5.44, "least_unscreened_plasma_energy_over_polarisations_eV": 4.72, "polarisation_of_plasmon_and_onset": "along a", "lowest_plasmon_eV": 17.17, "interband_onset_eV": null, "reflectance_percent": {"450 nm": 61, "550 nm": 58, "633 nm": 59, "650 nm": 59}, "permittivity_at_633_nm": {"ε1": 3.8, "ε2": 29}, "interband_ε2": {"0.5 eV": 27, "0.75 eV": 28, "1 eV": 28, "1.25 eV": 23, "1.5 eV": 24, "2 eV": 28, "3 eV": 20, "5 eV": 8.0}, "colour_CIELAB": {"L*": 81, "a*": 0, "b*": -2, "C*": 2}, "sunlight_absorbed_by_an_opaque_piece_percent": 39, "daylight_through_a_10_nm_film_percent": 14, "width_of_hyperbolic_range_eV": 0.0, "absorption_of_a_small_sphere_in_water_um2_per_um3": {"400 to 700 nm": 10, "700 to 1350 nm": 4.5}, "mean_interband_ε2_from_800_to_2500_nm": 27}, "ground_state": {"method": "r²SCAN", "program": "dft", "energy_above_hull_meV_per_atom": 90, "magnetic_order": "none"}, "notes_on_the_results": {"notes": ["The free electrons' plasma energy is 5.44 eV (6.2 along a, 4.7 along b and 5.3 along c). The plasmon is given for light polarised along a, where the crystal conducts best. That polarisation's ε₁ first rises through zero at 1.64 eV, but with an ε₂ of 24 that is too damped to count as a plasmon. The lowest zero that is sharp, or has little loss, is the plasmon at 17.17 eV.", "Up to 8 eV, the mean ε₂ of the transitions between bands has local peaks of 31 at 0.8 eV and 30 at 1.8 eV. For light polarised along a, the ε₂ of the transitions between bands is already over 1 at 0.3 eV, the lowest energy that is looked at, so no onset is given. A clear window, in which it stays under 1 just above the plasmon, is looked for only where the plasmon lies under 5 eV.", "At 633 nm, by axis, ε is −0.81 + 26i along a, 15 + 35i along b and −2.7 + 26i along c.", "The absorption of a small sphere of it in water has no strong, clear peak between 0.5 and 5 eV, but rises to 68 μm² per μm³ by 5 eV. The sphere's plasmon needs ε₁ near −3.5 and a small ε₂.", "From 1.73 eV to 2.52 eV, ε₁ is negative for one polarisation and positive for another, and that is the widest of several such stretches. But to count as hyperbolic it has to be larger in size than ε₂ in both, and no such range is 0.05 eV wide. Within that stretch it comes nearest at 1.96 eV, where ε is −0.83 + 26i along a, 15 + 35i along b and −2.7 + 26i along c."]}, "run_times": {"this_property": ["r²SCAN single point with independent-particle optics (8 atoms, 432 k-points, 216-point k-mesh for the optics, 98 bands, k·p interpolation between the k-points): 47 s on 4 vCPUs (AMD EPYC)."]}}